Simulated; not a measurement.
{"formula": "Ba2InIrO6", "space_group": "Fm-3m", "property": "relaxed structure and formation energy", "method": {"name": "r²SCAN", "program": "our DFT code", "known_error": "On oxides and halides in our tests, it missed measured formation enthalpies by 0.07 eV per atom and volumes by 1% on average. Its competing phases and elements may have used any of our builds. Put on one zero, their energies agreed within 0.13 meV per atom in nine of ten, but about one magnetic run in fifty ended in another state."}, "notes": ["A learned potential took the relaxation's first steps, and DFT finished it. No distortion of lower symmetry was looked for, except any that an order of spins or orbitals brings, so the crystal may be unstable against one.", "The values with spin–orbit coupling rest on a further run, with no atom moved and the spins started along c. All the others leave it out. In our tests on six compounds, our DFT code and VASP differed by 0.01 eV per atom on average in the coupling's effect on the formation energy.", "The hull is built from a list of measured and predicted phases of these elements, in the same method. Most of those were relaxed by a learned potential and then loosely by DFT, which in a few left the potential's cell as it was.", "In our tests the cohesive energies of 22 transition metals missed by 0.4 eV per atom on average, and a compound carries its elements' errors in proportion.", "The formation energy is relative to bcc Ba, tetragonal In, fcc Ir and O₂ molecules.", "Without a U, r²SCAN can turn an insulating oxide or halide with moments into a metal.", "The magnetic orders were compared without spin–orbit coupling, which is strong on Ir, and can change which is lowest.", "r²SCAN can give a metal moments that are too large, or that the real one lacks, and can choose the wrong order."], "caution": "Some of these results are doubtful; see the notes after them.", "values": {"formation_energy_eV_per_atom": -2.063, "energy_above_hull_meV_per_atom": 0, "cohesive_energy_eV_per_atom": 5.13, "band_gap_eV": 0.0, "states_at_fermi_level_per_eV_per_atom": 0.41, "unenhanced_sommerfeld_coefficient_mJ_per_K2_per_mol_of_atoms": 0.98, "density_g_per_cm3": 8.09, "volume_Å3_per_atom": 13.92, "magnetic_order": "ferromagnetic", "kind_of_order_is_decided_in_this_method": false, "net_moment_μB_per_formula_unit": 2.0, "formation_energy_with_spin_orbit_eV_per_atom": -2.082, "band_gap_with_spin_orbit_eV": 0.0, "states_at_fermi_level_with_spin_orbit_per_eV_per_atom": 0.22, "dimensions_of_bonding": 3, "is_polar": false, "nearest_neighbours_Å": {"Ir–O": 1.97, "In–O": 2.14, "Ba–O": 2.91}, "neighbours": {"Ba": "12 O at 2.91 Å [BaO₁₂ cuboctahedron]", "In": "6 O at 2.14 Å [InO₆ octahedron]", "Ir": "6 O at 1.97 Å [IrO₆ octahedron]", "O": "1 Ir at 1.97 Å, 1 In at 2.14 Å (Ir–O–In 180°) and 4 Ba at 2.91 Å"}, "shortest_distances_of_other_pairs_Å": {"Ba–In": 3.56, "Ba–Ir": 3.56}, "lowest_mixture_of_other_formulas": [{"formula": "Ba3InIr2O9", "space_group": "P6_3/mmc", "share_of_atoms": 0.429, "formation_energy_eV_per_atom": -1.994, "structure_is_from": "the Materials Project"}, {"formula": "Ba2IrO5", "space_group": "Pnma", "share_of_atoms": 0.229, "formation_energy_eV_per_atom": -2.066, "structure_is_from": "Alexandria"}, {"formula": "Ba4InIrO8", "space_group": "Cmmm", "share_of_atoms": 0.2, "formation_energy_eV_per_atom": -2.334, "structure_is_by_analogy": true}, {"formula": "In2O3", "space_group": "Ia-3", "share_of_atoms": 0.143, "formation_energy_eV_per_atom": -1.851, "structure_is_from": "the Materials Project"}], "energy_above_that_mixture_meV_per_atom": -5}, "measured": ["Measured on Ba2InIrO6 (P-3m1): volume 14.56 Å³/atom (diffraction)."], "structure": {"cell": {"a": 8.226}, "sites": [["Ba", "8c", 0.25, 0.25, 0.25], ["In", "4a", 0, 0, 0], ["Ir", "4b", 0.5, 0.5, 0.5], ["O", "24e", 0.2601, 0, 0]], "relaxed_in": "r²SCAN", "before_relaxation": {"source": "a calculated one from the Alexandria database", "space_group": "Fm-3m", "cell": {"a": 8.33}, "sites": [["Ba", "8c", 0.25, 0.25, 0.25], ["In", "4a", 0, 0, 0], ["Ir", "4b", 0.5, 0.5, 0.5], ["O", "24e", 0.26, 0, 0]]}}, "notes_on_the_results": {"notes": ["The states at the Fermi level are averaged over about 0.1 eV. Its bands overlap so little that this average may be what gives it most of them, so they and the Sommerfeld coefficient are only rough.", "Through its 12 O, Ba shares faces with 6 Ba, 4 In and 4 Ir, and corners with 12 Ba. Through its 6 O, In shares faces with 8 Ba, and corners with 6 Ir. Through its 6 O, Ir shares faces with 8 Ba, and corners with 6 In.", "Learned potentials relaxed some other structures of this formula and put them higher, and DFT didn't calculate them, so one may still be lower. The nearest is in space group P-3m1, and is estimated to lie about 25 meV per atom higher.", "The relaxed crystal is itself among the listed phases, one from Alexandria.", "The magnetic order is undecided, since the lowest states are too close to rank with confidence.", "The Ir ions lie on a symmetry axis and, by a rough count from the net moment, may have their d level partly filled. Uniform strains that split it led to no clearly lower state, but no run started from a Jahn–Teller distortion that alternates from ion to ion. So r²SCAN could have missed a gap that needs such a distortion, or an order of the orbitals or charges.", "Any gap is under 0.05 eV, as the valence and conduction bands touch or nearly do.", "By the formula's charges, its Ir has four 5d electrons, and in an octahedron spin–orbit coupling usually leaves such an ion with no moment (J = 0). So the real crystal may well have no moments on Ir, and no order of them. In our tests K₂OsBr₆ and Ba₂YIrO₆ kept their moments even with the coupling, though both are really non-magnetic (Warzanowski et al., doi:10.1103/PhysRevB.108.125120, 2023; and Hammerath et al., arXiv:1707.06027, 2017)."]}, "run_times": {"relaxation_and_ground_state": ["The learned potential PET-MAD, first guess at the structure, which DFT may not use (10 atoms): 11 s on 4 vCPUs (AMD EPYC).", "Our DFT code, r²SCAN single point, 12 runs: from 7 s (10 atoms, 6×6×6 k-mesh, light settings) to 21 s (20 atoms, 108 k-points, spin-polarised, light settings) on 4 vCPUs (AMD EPYC), summing to 2.3 min.", "Our DFT code, r²SCAN single point, 2 runs (spin-polarised): 15 s (40 atoms, 64 k-points, light settings) and 21 s (20 atoms, 300 k-points) on 16 vCPUs (AMD EPYC).", "Our DFT code, r²SCAN relaxation, 2 runs (spin-polarised): 9 s (10 atoms, 7×7×7 k-mesh, 4 steps) and 19 s (20 atoms, 150 k-points, 8 steps) on 16 vCPUs (AMD EPYC).", "Our DFT code, r²SCAN single point with band energies (10 atoms, 9×9×9 k-mesh, bands at 72 k-points, spin-polarised): 17 s on 16 vCPUs (AMD EPYC).", "Our DFT code, r²SCAN single point with band energies (10 atoms, 9×9×9 k-mesh, bands at 3 k-points, spin-polarised): 16 s on 4 vCPUs (AMD EPYC).", "Our DFT code, r²SCAN single point with density of states (10 atoms, 5×5×5 k-mesh, 10×10×10 k-mesh for the density of states, spin-polarised): 12 s on 4 vCPUs (AMD EPYC).", "Our DFT code, r²SCAN+SOC single point with density of states (10 atoms, 5×5×5 k-mesh, 10×10×10 k-mesh for the density of states): 43 s on 16 vCPUs (AMD EPYC).", "Together these used 45 vCPU-minutes."]}}